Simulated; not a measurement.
{"formula": "Sr2MnPdO6", "space_group": "R-3", "property": "band gap and magnetic moments under pressure", "method": {"name": "r²SCAN+U (U = 1.7 eV on Mn), from cells of slightly less and more volume with the shape and atoms relaxed, at 0 K", "program": "dft", "known_error": "In our tests of r²SCAN on nine mostly stiff crystals without moments, the gap's dE/d ln V was on average 1.0 eV from the measured one and its dE/dP 7 meV per GPa, though a soft crystal's error per GPa can be many times that, and those tests say nothing of a magnet's slopes."}, "notes": ["The remaining notes are on the crystal's structure and ground state.", "In our tests on oxides, the gap in r²SCAN with a U missed measured ones by 0.5 eV on average, and was about as often too wide as too narrow.", "r²SCAN+U can choose the wrong magnetic order, or give one to a crystal that really has none."], "values": {"gap_slope_with_pressure_meV_per_GPa": 9.0, "gap_slope_with_log_volume_eV": -1.47, "least_direct_gap_slope_with_log_volume_eV": -1.5, "log_moment_slope_with_log_volume": 0.99, "hydrostatic_bulk_modulus_GPa": 164}, "structure": {"cell": {"a": 5.54, "c": 13.202}, "sites": [["Sr", "6c", 0, 0, 0.2501], ["Mn", "3a", 0, 0, 0], ["Pd", "3b", 0, 0, 0.5], ["O", "18f", 0.0092, 0.4493, 0.7482]], "relaxed_in": "r²SCAN+U (U = 1.7 eV on Mn)", "starting_structure": "a calculated one from the Alexandria database"}, "ground_state": {"method": "r²SCAN+U", "program": "dft", "energy_above_hull_meV_per_atom": 64, "band_gap_eV": 0.17, "magnetic_order": "ferromagnetic"}, "notes_on_the_results": {"notes": ["With 1% less and more volume (steps of 0.01 in ln V), and the shape and atoms relaxed, in the same magnetic order, the pressure changes by +1.68 and −1.60 GPa, which is a bulk modulus of 164 GPa. Each 1% of volume changes a by 0.31% and c by 0.37%.", "The r²SCAN+U gap changes by +15 meV when squeezed and by −14 meV when stretched, so dE/d ln V is −1.47 eV and dE/dP is 9.0 meV per GPa.", "The least direct gap changes by +16 meV when squeezed and by −14 meV when stretched, so its dE/d ln V is −1.50 eV and its dE/dP is 9.1 meV per GPa.", "The integral of the spin density's size, which is 0.36 μB per atom, changes by −0.95% when squeezed and by +1.02% when stretched, so d ln m/d ln V is 0.99. The net moment doesn't change."]}, "run_times": {"this_property": ["r²SCAN+U relaxation in a fixed cell, 5 runs (10 atoms, 7×7×7 k-mesh, spin-polarised): from 13 s (1 step) to 28 s (4 steps) on 16 vCPUs (Intel Xeon), summing to 96 s.", "r²SCAN+U single point with band energies, 3 runs (10 atoms, 7×7×7 k-mesh, bands at 178 k-points, spin-polarised): 18 to 24 s each on 16 vCPUs, summing to 61 s.", "Together these used 42 vCPU-minutes."]}}